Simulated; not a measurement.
{"formula": "Se2O5", "space_group": "P2_1/c", "property": "surface energy and band edges", "of": {"face": "(1 0 -1)", "termination": "half a plane of O, with O at 0.45 Å, O at 0.65 Å, SeO at 1.25 Å, half a plane of O at 1.46 Å and Se at 1.65 Å beneath it as cut"}, "method": {"name": "r²SCAN+rVV10 on a slab, with HSE06 for the band edges that are marked so", "program": "dft", "known_error": "In our tests on ten faces, ionisation energies were on average 0.4 eV off in HSE06 and 0.8 in r²SCAN, and up to 1.1 and 1.7 too low (MgO), and seven faces' affinities 0.3 and 0.4 eV off on average, and up to 0.9 and 1.2; the surface energy is untested."}, "notes": ["Layers, chains or molecules can stay where the learned potential left them, with forces under the limit, so the outer atoms' moves are unsure.", "The cut isn't flat, but goes round some atoms.", "The cut breaks no bond between nearest neighbours.", "The slab is bare and stoichiometric. A learned potential (PET-OMat) chose its cut and starting positions, from which r²SCAN+rVV10 relaxed it, with its middle held. A reconstruction may have been missed.", "The remaining notes are on the crystal's structure and ground state.", "The gap in r²SCAN+rVV10 is typically 20 to 30% too narrow, by our tests."], "caution": "The crystal's structure or ground state is in some doubt; see the notes after the results.", "structure": {"cell": {"a": 4.494, "b": 6.956, "c": 13.59, "beta": 92.37}, "sites": [["Se", "4e", 0.0015, 0.2033, 0.1291], ["Se", "4e", 0.1483, 0.2483, 0.8618], ["O", "4e", 0.2082, 0.6098, 0.8777], ["O", "4e", 0.2073, 0.154, 0.0384], ["O", "4e", 0.2062, 0.7567, 0.6408], ["O", "4e", 0.2332, 0.5167, 0.3446], ["O", "4e", 0.2476, 0.2103, 0.2294]], "relaxed_in": "r²SCAN+rVV10", "starting_structure": "a measured one from the Crystallography Open Database", "slab": {"atoms": 140, "thickness_A": 21.6, "surface_cell": {"a": 6.96, "b": 14.14, "gamma": 90.0}}}, "values": {"surface_energy_J_per_m2": 0.19, "ionisation_energy_eV": 8.82, "electron_affinity_eV": 5.17, "ionisation_energy_hse06_eV": 9.5, "electron_affinity_hse06_eV": 4.82, "gap_at_face_eV": 3.65, "tensile_surface_stress_averaged_over_directions_N_per_m": 0.1, "outer_atoms_move_out_from_slab_middle_A": {"O": -0.12}}, "ground_state": {"method": "r²SCAN+rVV10", "program": "dft", "energy_above_hull_meV_per_atom": 81, "magnetic_order": "none"}, "notes_on_the_results": {"notes": ["The remaining notes are on the crystal's structure and ground state.", "Learned potentials relaxed some other structures of this formula and put them higher, and DFT didn't calculate them, so one may still be lower."]}, "run_times": {"this_property": ["The learned potential PET-OMat, first guess at the structure, which DFT may not use (28 atoms): 9 s on 4 vCPUs (Intel Xeon).", "The learned potential PET-OMat, screening and relaxations of candidate slabs, 4 runs: from 90 s (at most 128 atoms, 1 face) to 15 min (at most 128 atoms, 13 faces) on 16 vCPUs (AMD EPYC), summing to 25 min.", "r²SCAN+rVV10 relaxation in a fixed cell, 6 runs (cell with vacuum): from 20 s (28 atoms, 12 k-points, 9 steps) to 2.0 min (140 atoms, 6 k-points, 5 steps) on 16 vCPUs (AMD EPYC), summing to 7.2 min.", "r²SCAN+rVV10 single point, 11 runs: from 7 s (28 atoms, 30 k-points) to 63 s (140 atoms, 6 k-points, cell with vacuum) on 16 vCPUs, summing to 4.5 min.", "r²SCAN+rVV10 single point (28 atoms, 6 k-points, cell with vacuum): 14 s on 4 vCPUs (AMD EPYC).", "r²SCAN+rVV10 single point with band energies, 3 runs (cell with vacuum): from 45 s (56 atoms, 15 k-points, bands at 35 k-points) to 2.9 min (140 atoms, 6 k-points, bands at 17 k-points) on 16 vCPUs (AMD EPYC), summing to 5.7 min.", "r²SCAN+rVV10 single point with band energies, 2 runs (28 atoms, bands at 1 k-point): 11 s (20 k-points) and 17 s (18 k-points) on 4 vCPUs (AMD EPYC).", "HSE06 single point with band energies (28 atoms, 18 k-points, bands at 4 k-points): 40 s on 16 vCPUs (AMD EPYC).", "HSE06 single point, 2 runs (84 atoms, 2 k-points, cell with vacuum): 9.0 to 38 min each on 32 vCPUs (AMD EPYC).", "HSE06 single point (28 atoms, 6 k-points, cell with vacuum): 2.0 min on 16 vCPUs (AMD EPYC).", "Together these used 37 vCPU-hours.", "These runs were for 3 cuts of its faces together."]}}